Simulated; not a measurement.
{"series": "added F (1/4 for each (1×1) cell), on bare (100) faces of the class: group IV", "what_changes": "the material, and with it the slab's cell and thickness", "about": "These values are gathered from the members' own records, and the series may have further members that aren't given here. A pair of members is compared in the methods that have both. The methods disagree on it if two put it in opposite orders, each by more than any stated margin, and it's otherwise too close to tell if one is within that margin. Signs are counted likewise. A percentage is null where the mean size is within the margin. Agreement between methods doesn't show that they're right.", "quantities": [{"quantity": "the mean energy of 1/2 F₂(g) → F(surface), in eV", "methods_and_checks": ["r²SCAN+rVV10, on the lowest structures that a search on learned potentials and DFT's relaxations found. A mean or a change counts from the starting surface. RPBE, rev-vdW-DF2 and HSE06 are single points on the r²SCAN+rVV10 structures and lattice, and of those only rev-vdW-DF2 has dispersion. The cell keeps the untreated lattice, so a modified layer can be strained. Energies have no zero-point, thermal or spin–orbit terms, and none is a barrier. Against measurements, r²SCAN+rVV10 overbound atoms on metals by a mean 12% of their bonds (28% for halogens), where RPBE erred by 5%, and its shifts of levels were off by 38%. Both missed our marks. No binding energy was checked on a semiconductor."], "members": [{"member": "bare Ge(100), with buckled dimers (p(2×2)), at 1.6 per nm²", "note": "The added atoms lie on the surface, and break none of its back bonds.", "r²SCAN+rVV10": -3.81, "RPBE": -3.38, "rev-vdW-DF2": -3.54, "HSE06": -3.71}, {"member": "bare Si(100), with buckled dimers (p(2×2)), at 1.7 per nm²", "note": "The added atoms lie on the surface, and break none of its back bonds.", "r²SCAN+rVV10": -4.86, "RPBE": -4.37, "rev-vdW-DF2": -4.59, "HSE06": -4.77}, {"member": "bare Si₀.₅Ge₀.₅(100), with buckled dimers (p(2×2)), at 1.6 per nm²", "note": "The added atoms lie on the surface, and break none of its back bonds.", "r²SCAN+rVV10": -4.62, "RPBE": -4.11, "rev-vdW-DF2": -4.33, "HSE06": -4.51}, {"member": "bare diamond(100), with symmetric dimers (2×1), at 4.0 per nm²", "note": "The added atoms lie on the surface, and break none of its back bonds.", "r²SCAN+rVV10": -3.97, "RPBE": -3.49, "rev-vdW-DF2": -3.77, "HSE06": -3.92}], "agreement": {"margin": 0.03, "all methods": {"on_each_member's_sign": {"agree": 4, "disagree": 0}, "on_each_pair's_order": {"agree": 6, "disagree": 0}}, "RPBE against r²SCAN+rVV10": {"on_each_member's_sign": {"agree": 4, "disagree": 0}, "on_each_pair's_order": {"agree": 6, "disagree": 0}, "mean_difference": 0.478, "mean_absolute_difference_as_percent_of_the_mean_size": 11.1, "mean_absolute_difference_in_changes_between_members_as_percent_of_their_mean_size": 6.6}, "rev-vdW-DF2 against r²SCAN+rVV10": {"on_each_member's_sign": {"agree": 4, "disagree": 0}, "on_each_pair's_order": {"agree": 6, "disagree": 0}, "mean_difference": 0.258, "mean_absolute_difference_as_percent_of_the_mean_size": 6.0, "mean_absolute_difference_in_changes_between_members_as_percent_of_their_mean_size": 7.1}, "HSE06 against r²SCAN+rVV10": {"on_each_member's_sign": {"agree": 4, "disagree": 0}, "on_each_pair's_order": {"agree": 6, "disagree": 0}, "mean_difference": 0.0875, "mean_absolute_difference_as_percent_of_the_mean_size": 2.0, "mean_absolute_difference_in_changes_between_members_as_percent_of_their_mean_size": 5.0}}}, {"quantity": "the rise of the vacuum level over the slab's inside, in eV", "methods_and_checks": ["r²SCAN+rVV10, on the lowest structures that a search on learned potentials and DFT's relaxations found. A mean or a change counts from the starting surface. RPBE, rev-vdW-DF2 and HSE06 are single points on the r²SCAN+rVV10 structures and lattice, and of those only rev-vdW-DF2 has dispersion. The cell keeps the untreated lattice, so a modified layer can be strained. Energies have no zero-point, thermal or spin–orbit terms, and none is a barrier. Against measurements, r²SCAN+rVV10 overbound atoms on metals by a mean 12% of their bonds (28% for halogens), where RPBE erred by 5%, and its shifts of levels were off by 38%. Both missed our marks. No binding energy was checked on a semiconductor."], "members": [{"member": "bare Ge(100), with buckled dimers (p(2×2)), at 1.6 per nm²", "r²SCAN+rVV10": 0.57, "RPBE": 0.56, "rev-vdW-DF2": 0.57, "HSE06": 0.61}, {"member": "bare Si(100), with buckled dimers (p(2×2)), at 1.7 per nm²", "r²SCAN+rVV10": 0.3, "RPBE": 0.3, "rev-vdW-DF2": 0.31, "HSE06": 0.33}, {"member": "bare Si₀.₅Ge₀.₅(100), with buckled dimers (p(2×2)), at 1.6 per nm²", "r²SCAN+rVV10": 0.35, "RPBE": 0.34, "rev-vdW-DF2": 0.36, "HSE06": 0.38}, {"member": "bare diamond(100), with symmetric dimers (2×1), at 4.0 per nm²", "r²SCAN+rVV10": 0.54, "RPBE": 0.48, "rev-vdW-DF2": 0.47, "HSE06": 0.58}], "agreement": {"margin": 0.03, "all methods": {"on_each_member's_sign": {"agree": 4, "disagree": 0}, "on_each_pair's_order": {"agree": 5, "disagree": 0, "too_close_to_tell": 1}}, "RPBE against r²SCAN+rVV10": {"on_each_member's_sign": {"agree": 4, "disagree": 0}, "on_each_pair's_order": {"agree": 5, "disagree": 0, "too_close_to_tell": 1}, "mean_difference": -0.02, "mean_absolute_difference_as_percent_of_the_mean_size": 4.5, "mean_absolute_difference_in_changes_between_members_as_percent_of_their_mean_size": 18.0}, "rev-vdW-DF2 against r²SCAN+rVV10": {"on_each_member's_sign": {"agree": 4, "disagree": 0}, "on_each_pair's_order": {"agree": 5, "disagree": 0, "too_close_to_tell": 1}, "mean_difference": -0.0125, "mean_absolute_difference_as_percent_of_the_mean_size": 5.1, "mean_absolute_difference_in_changes_between_members_as_percent_of_their_mean_size": 25.0}, "HSE06 against r²SCAN+rVV10": {"on_each_member's_sign": {"agree": 4, "disagree": 0}, "on_each_pair's_order": {"agree": 5, "disagree": 0, "too_close_to_tell": 1}, "mean_difference": 0.035, "mean_absolute_difference_as_percent_of_the_mean_size": 8.0, "mean_absolute_difference_in_changes_between_members_as_percent_of_their_mean_size": 4.0}}}]}